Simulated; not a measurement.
{"formula": "Au4SnSb3", "space_group": "Imm2", "property": "relaxed structure and formation energy", "method": {"name": "r²SCAN", "program": "dft", "known_error": "On compounds other than oxides and halides in our tests, it missed measured formation enthalpies by 0.06 eV per atom and volumes by 1.6% on average. Its competing phases and elements may have used any of our builds. Put on one zero, their energies agreed within 0.13 meV per atom in nine of ten, but about one magnetic run in fifty ended in another state."}, "notes": ["A learned potential took the relaxation's first steps, and DFT finished it. No distortion of lower symmetry was looked for, except any that an order of spins or orbitals brings, so the crystal may be unstable against one.", "The values with spin–orbit coupling rest on a further run, with no atom moved. All the others leave it out.", "The hull is built from a list of measured and predicted phases of these elements, in the same method. Most of those were relaxed by a learned potential and then loosely by DFT, which in a few left the potential's cell as it was.", "In our tests the cohesive energies of 22 transition metals missed by 0.4 eV per atom on average, and a compound carries its elements' errors in proportion.", "The states at the Fermi level are averaged over about 0.1 eV.", "A label such as Au1 counts that element's sites, in the structure's order.", "The formation energy is relative to fcc Au, grey Sn and rhombohedral Sb.", "r²SCAN puts grey tin, the reference for Sn, about 0.1 eV per atom too far below white tin, the metal (against the real difference in Mehl et al., arXiv:2010.07168). So a metal's formation energy can be about 0.1 eV too high for each Sn atom, as our fit to measured intermetallics also finds, with a wide scatter. That changes its energy above the hull only where elemental Sn is a competing phase."], "caution": "Some of these results are doubtful; see the notes after them.", "values": {"formation_energy_eV_per_atom": -0.027, "energy_above_hull_meV_per_atom": 39, "cohesive_energy_eV_per_atom": 3.1, "band_gap_eV": 0.0, "states_at_fermi_level_per_eV_per_atom": 0.37, "unenhanced_sommerfeld_coefficient_mJ_per_K2_per_mol_of_atoms": 0.86, "density_g_per_cm3": 11.18, "volume_Å3_per_atom": 23.6, "magnetic_order": "none", "formation_energy_with_spin_orbit_eV_per_atom": -0.032, "band_gap_with_spin_orbit_eV": 0.0, "states_at_fermi_level_with_spin_orbit_per_eV_per_atom": 0.37, "dimensions_of_bonding": 3, "is_polar": true, "nearest_neighbours_Å": {"Au–Au": 2.78, "Au–Sb": 2.88, "Au–Sn": 2.89}, "neighbours": {"Au1": "2 Au at 2.80 Å, 5 Sb (2 at 2.88, 2 at 2.91 and 1 at 2.95 Å) and 1 Sn at 2.89 Å", "Au2": "2 Au at 2.78 and 2.80 Å, 4 Sb (1 at 2.88, 2 at 2.93 and 1 at 2.94 Å) and 2 Sn at 2.89 Å", "Sn": "6 Au at 2.89 Å", "Sb1": "6 Au (4 at 2.91 and 2 at 2.94 Å)", "Sb2": "6 Au (3 at 2.88, 2 at 2.93 and 1 at 2.95 Å)"}, "shortest_distances_of_other_pairs_Å": {"Sb–Sb": 3.74, "Sn–Sb": 3.76}, "lowest_mixture_of_other_formulas": [{"formula": "AuSb2", "space_group": "Pa-3", "share_of_atoms": 0.562, "formation_energy_eV_per_atom": -0.059, "structure_is_from": "the Materials Project"}, {"formula": "AuSn", "space_group": "P6_3/mmc", "share_of_atoms": 0.25, "formation_energy_eV_per_atom": -0.13, "structure_is_from": "the Materials Project"}, {"formula": "Au", "share_of_atoms": 0.188}], "energy_above_that_mixture_meV_per_atom": 39}, "structure": {"cell": {"a": 4.416, "b": 11.179, "c": 7.651}, "sites": [["Au", "4d", 0, 0.1252, 0], ["Au", "4d", 0, 0.3758, 0.0058], ["Sn", "2a", 0, 0, 0.6691], ["Sb", "2b", 0, 0.5, 0.6676], ["Sb", "4d", 0, 0.2532, 0.3374]], "relaxed_in": "r²SCAN", "before_relaxation": {"source": "a calculated one, made by putting other elements into a structure from the Materials Project or the Crystallography Open Database and relaxing it with the learned potential PET-OMat", "space_group": "Imm2", "cell": {"a": 4.48, "b": 11.15, "c": 7.756}, "sites": [["Au", "4d", 0, 0.1253, 0], ["Au", "4d", 0, 0.3753, 0.0015], ["Sn", "2a", 0, 0, 0.6676], ["Sb", "2b", 0, 0.5, 0.6665], ["Sb", "4d", 0, 0.2533, 0.3349]]}}, "notes_on_the_results": {"notes": ["Another structure of this formula, one from Alexandria in space group Pm-3m, lies 14 meV per atom below the crystal. That structure has a formation energy of −0.041 eV per atom and 23.2 Å³ per atom, and is listed with 8 atoms in its primitive cell. On its own mesh of k-points, that structure's gap is zero in r²SCAN.", "No lower state came from starting with parallel spins."]}, "run_times": {"relaxation_and_ground_state": ["r²SCAN single point, 5 runs (8 atoms): from 11 s (192 k-points, light settings) to 30 s (192 k-points, spin-polarised, light settings) on 4 vCPUs, summing to 1.8 min.", "r²SCAN relaxation, 2 runs (8 atoms, 4 steps): 26 s (288 k-points) and 50 s (540 k-points) on 4 vCPUs.", "r²SCAN single point with band energies (8 atoms, 288 k-points, bands at 193 k-points): 74 s on 4 vCPUs (Intel Xeon 6975P-C).", "r²SCAN single point with density of states (8 atoms, 128 k-points, 1,024-point k-mesh for the density of states): 48 s on 4 vCPUs (Intel Xeon Platinum 8488C).", "r²SCAN+SOC single point with density of states (8 atoms, 128 k-points, 1,024-point k-mesh for the density of states): 86 s on 4 vCPUs (Intel Xeon 6975P-C).", "Together these used 26 vCPU-minutes."]}}